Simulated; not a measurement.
{"formula": "Y5V2O12", "space_group": "P-1", "property": "phonon spectrum", "method": {"name": "harmonic phonons by finite displacements in r²SCAN+U", "program": "Our DFT code for the forces and phonopy 4.13 for the interpolation, with our own scripts for the force constants and sums", "known_error": "In our tests of r²SCAN, 11 of 136 crystals with a measured structure had an imaginary mode, and in 7 crystals whose lowest mode was at 20i to 73i cm⁻¹, VASP's lay within 9 cm⁻¹ of it."}, "notes": ["Those differ slightly, which adds to the error of any difference between the runs, and can by itself fail a check.", "The force constants are from frozen waves at 8 distinct wavevectors, on a superlattice that is at least 11 Å across.", "The LO–TO splitting is from Born charges and ε∞ found by perturbation theory in our DFT code with PBEsol+U, on the crystal as relaxed in PBEsol+U, with a U of 2.4 eV on V, so the longitudinal modes and the highest frequency are less sure than the rest.", "The zone's boundary is listed only where a wave doubles the cell.", "The dispersion's lines are in the reciprocal axes of the conventional cell, and run from Γ up to the wave that doubles the primitive cell. A point with * is interpolated, which is least sure for the lowest branches, and can make a real mode imaginary. At ζ = 0 the longitudinal modes have their shift for that direction.", "A negative frequency is an imaginary one.", "Wavevectors q are in the reciprocal axes of the conventional cell.", "The remaining notes are on the crystal's structure and ground state.", "r²SCAN+U can choose the wrong magnetic order, or give one to a crystal that really has none.", "A U can give moments to a compound with one d electron that really has none, as it does the metal SrVO₃, and VO₂, whose ions really pair."], "caution": "Some of these results are doubtful; see the notes after them.", "structure": {"cell": {"a": 5.757, "b": 6.701, "c": 7.269, "alpha": 105.66, "beta": 90.28, "gamma": 115.27}, "sites": [["Y", "1a", 0, 0, 0], ["Y", "2i", 0.3083, 0.6127, 0.1416], ["Y", "2i", 0.3075, 0.6197, 0.6693], ["V", "2i", 0.2328, 0.0003, 0.4783], ["O", "2i", 0.0036, 0.0021, 0.6847], ["O", "2i", 0.095, 0.6911, 0.9218], ["O", "2i", 0.1015, 0.6855, 0.4249], ["O", "2i", 0.4044, 0.3067, 0.076], ["O", "2i", 0.4157, 0.3159, 0.5802], ["O", "2i", 0.4857, 0.9999, 0.3182]], "relaxed_in": "r²SCAN+U (U = 1 eV on V)", "starting_structure": "a calculated one from the Alexandria database"}, "values": {"has_imaginary_modes": true, "most_imaginary_frequency_cm-1": -330, "most_imaginary_at": "q = (1/2, 0, 0)", "highest_frequency_cm-1": 759, "optical_frequencies_at_gamma_cm-1": [-303, 114, 134, 141, 143, 158, 161, 170, 177, 179, 194, 199, 214, 216, 231, 243, 251, 265, 268, 286, 308, 308, 324, 325, 331, 333, 340, 344, 364, 365, 367, 372, 373, 383, 390, 398, 416, 417, 450, 466, 478, 505, 511, 514, 522, 553, 556, 569, 584, 591, 617, 664, 693, 752], "frequencies_at_zone_boundary_cm-1": {"q = (1/2, 0, 0)": [-330, 105, 109, 113, 118, 137, 151, 155, 155, 160, 161, 171, 176, 202, 211, 216, 220, 238, 242, 243, 252, 276, 307, 308, 313, 320, 336, 341, 352, 356, 363, 366, 375, 385, 398, 400, 409, 417, 420, 424, 431, 434, 448, 470, 478, 488, 507, 532, 558, 573, 579, 590, 632, 646, 679, 708, 734], "q = (1/2, 1/2, 0)": [-328, 106, 110, 116, 118, 136, 145, 147, 153, 157, 158, 170, 176, 198, 203, 208, 236, 240, 242, 248, 254, 282, 307, 308, 309, 314, 324, 346, 355, 358, 364, 369, 376, 380, 389, 391, 409, 419, 422, 424, 435, 449, 464, 476, 482, 485, 515, 519, 525, 562, 585, 589, 640, 642, 687, 711, 731], "q = (1/2, 1/2, 1/2)": [-304, 103, 118, 125, 126, 132, 143, 151, 152, 158, 168, 173, 186, 196, 204, 208, 221, 232, 239, 246, 263, 278, 302, 309, 313, 314, 323, 339, 344, 351, 361, 369, 373, 382, 390, 403, 405, 420, 426, 429, 436, 439, 462, 474, 478, 493, 518, 527, 542, 545, 585, 603, 626, 655, 666, 708, 729], "q = (0, 1/2, 0)": [-302, 96, 96, 104, 110, 125, 137, 145, 167, 171, 172, 178, 178, 184, 189, 192, 224, 246, 251, 254, 262, 278, 292, 293, 318, 319, 320, 332, 335, 341, 345, 353, 355, 356, 382, 388, 392, 394, 408, 411, 450, 463, 466, 482, 484, 509, 518, 529, 553, 573, 584, 593, 595, 667, 695, 754, 758], "q = (1/2, 0, 1/2)": [-299, 102, 113, 126, 126, 138, 142, 153, 160, 160, 169, 178, 190, 190, 204, 211, 217, 226, 235, 242, 258, 281, 300, 306, 314, 326, 329, 337, 347, 350, 365, 370, 382, 389, 389, 396, 398, 420, 422, 429, 433, 443, 462, 467, 478, 479, 492, 534, 552, 587, 593, 596, 638, 651, 652, 704, 731], "q = (0, 1/2, 1/2)": [-264, 91, 105, 113, 119, 124, 140, 143, 152, 160, 165, 176, 183, 203, 211, 212, 222, 231, 244, 246, 251, 269, 276, 289, 317, 319, 323, 326, 339, 344, 349, 350, 350, 368, 368, 385, 399, 399, 409, 415, 439, 452, 463, 484, 490, 509, 517, 521, 561, 565, 590, 600, 613, 648, 704, 750, 750], "q = (0, 0, 1/2)": [-246, 78, 79, 85, 96, 143, 144, 146, 148, 159, 163, 171, 178, 180, 199, 202, 217, 238, 242, 264, 274, 281, 291, 300, 306, 320, 324, 333, 339, 345, 350, 355, 356, 364, 367, 385, 386, 402, 410, 418, 445, 469, 473, 500, 513, 516, 521, 521, 553, 574, 574, 593, 596, 622, 669, 748, 750]}, "dispersion_cm-1": {"(ζ, 0, 0)": {"ζ = 0": [-263, 0, 0, 0, 116, 134, 142, 143, 161, 161, 171, 179, 181, 194, 199, 214, 218, 231, 244, 251, 265, 274, 295, 308, 313, 324, 328, 333, 335, 342, 362, 365, 365, 367, 373, 383, 390, 398, 412, 417, 446, 458, 466, 478, 511, 514, 522, 542, 556, 569, 583, 591, 617, 651, 676, 693, 752], "ζ = 1/4*": [-300, 50, 66, 103, 121, 132, 145, 150, 158, 161, 167, 170, 177, 193, 201, 219, 227, 232, 235, 252, 262, 278, 296, 309, 314, 320, 328, 345, 347, 349, 361, 365, 370, 374, 382, 387, 395, 406, 409, 423, 436, 454, 463, 472, 488, 506, 519, 534, 562, 566, 572, 600, 626, 650, 672, 704, 746], "ζ = 1/2": [-330, 105, 109, 113, 118, 137, 151, 155, 155, 160, 161, 171, 176, 202, 211, 216, 220, 238, 242, 243, 252, 276, 307, 308, 313, 320, 336, 341, 352, 356, 363, 366, 375, 385, 398, 400, 409, 417, 420, 424, 431, 434, 448, 470, 478, 488, 507, 532, 558, 573, 579, 590, 632, 646, 679, 708, 734]}, "(0, ζ, 0)": {"ζ = 0": [-303, 0, 0, 0, 114, 134, 141, 143, 158, 161, 170, 178, 179, 194, 199, 214, 224, 231, 251, 252, 265, 280, 291, 308, 308, 324, 325, 332, 333, 340, 344, 365, 367, 370, 373, 383, 390, 393, 398, 417, 449, 466, 470, 478, 510, 514, 522, 540, 554, 556, 569, 591, 614, 659, 693, 750, 752], "ζ = 1/4*": [-302, 55, 58, 108, 117, 122, 137, 138, 152, 160, 169, 176, 181, 188, 191, 213, 230, 237, 242, 255, 268, 284, 288, 293, 313, 318, 320, 331, 341, 345, 347, 358, 363, 366, 373, 384, 388, 394, 406, 417, 448, 462, 468, 475, 495, 515, 527, 537, 543, 563, 579, 589, 610, 663, 696, 751, 756], "ζ = 1/2": [-302, 96, 96, 104, 110, 125, 137, 145, 167, 171, 172, 178, 178, 184, 189, 192, 224, 246, 251, 254, 262, 278, 292, 293, 318, 319, 320, 332, 335, 341, 345, 353, 355, 356, 382, 388, 392, 394, 408, 411, 450, 463, 466, 482, 484, 509, 518, 529, 553, 573, 584, 593, 595, 667, 695, 754, 758]}, "(0, 0, ζ)": {"ζ = 0": [-263, 0, 0, 0, 114, 134, 143, 143, 159, 161, 172, 179, 179, 194, 199, 214, 216, 231, 251, 252, 265, 282, 288, 308, 308, 324, 327, 333, 335, 342, 350, 364, 365, 370, 373, 383, 390, 397, 398, 417, 447, 466, 478, 505, 511, 514, 514, 522, 556, 565, 569, 586, 591, 618, 693, 725, 752], "ζ = 1/4*": [-255, 41, 48, 84, 106, 124, 141, 147, 152, 159, 166, 170, 185, 193, 199, 214, 221, 231, 241, 261, 266, 282, 291, 305, 308, 320, 324, 334, 338, 344, 348, 359, 361, 366, 375, 381, 390, 397, 406, 418, 447, 467, 475, 504, 510, 513, 517, 524, 554, 570, 572, 590, 593, 619, 681, 735, 753], "ζ = 1/2": [-246, 78, 79, 85, 96, 143, 144, 146, 148, 159, 163, 171, 178, 180, 199, 202, 217, 238, 242, 264, 274, 281, 291, 300, 306, 320, 324, 333, 339, 345, 350, 355, 356, 364, 367, 385, 386, 402, 410, 418, 445, 469, 473, 500, 513, 516, 521, 521, 553, 574, 574, 593, 596, 622, 669, 748, 750]}}, "density_of_states": {"bin_width_cm-1": 40, "percent_of_modes": [0, 1, 5, 9, 9, 7, 6, 7, 10, 10, 7, 6, 5, 4, 5, 2, 2, 2, 2], "percent_imaginary": 1.8}, "mean_frequency_cm-1": null, "zero_point_energy_meV_per_atom": null, "vibrational_entropy_J_per_K_mol_atoms": null, "isochoric_heat_capacity_J_per_K_mol_atoms": null}, "ground_state": {"method": "r²SCAN+U", "program": "our DFT code", "energy_above_hull_meV_per_atom": 10, "magnetic_order": "antiferromagnetic"}, "notes_on_the_results": {"notes": ["There are imaginary modes at 8 of the 8 wavevectors that were calculated. The lowest calculated mode is 330i cm⁻¹ at q = (1/2, 0, 0). It has 65% of its kinetic energy on O and 28% on V, and moves the atoms mostly along a. O moves furthest. So the crystal, as calculated, would distort at 0 K.", "The optical frequencies at Γ are without the shift of the longitudinal modes, which takes none above the highest.", "The sums over the modes don't count as values, since they need every mode to be real. With every imaginary mode, which is 1.8% of all, taken as a real one of the same size, the sums over the zone give a mean frequency of 352 cm⁻¹, a zero-point energy of 65.5 meV per atom, and at 298 K an entropy of 18.3 and a heat capacity of 19.3 J/(K·mol of atoms).", "The forces are those of its calculated antiferromagnetic order at 0 K.", "The remaining notes are on the crystal's structure and ground state.", "The crystal's relaxation began in space group C2/m with 19 atoms in the primitive cell, and didn't keep that symmetry.", "The pattern of the opposed spins is in doubt, since the order that was lowest in rougher runs seems to lack a change of structure by which the ground state gained."]}, "run_times": {"this_property": ["Our DFT code, r²SCAN+U single point, 270 runs (spin-polarised): from 72 s (38 atoms, 72 k-points) to 5.3 min (76 atoms, 36 k-points) on 16 vCPUs, summing to 13 h.", "Our DFT code, r²SCAN+U single point (76 atoms, 36 k-points, spin-polarised): 6.2 min on 16 vCPUs (AMD EPYC).", "Our DFT code, PBEsol+U single point, 2 runs (38 atoms, spin-polarised): 16 s (24 k-points) and 33 s (96 k-points) on 16 vCPUs (AMD EPYC).", "Our DFT code, PBEsol+U relaxation (38 atoms, 24 k-points, spin-polarised, 7 steps): 36 s on 16 vCPUs (AMD EPYC).", "Our DFT code, PBEsol+U single point with band energies, 2 runs (38 atoms, 96 k-points, spin-polarised): 58 s (bands at 67 k-points) and 81 s (bands at 107 k-points) on 16 vCPUs (AMD EPYC).", "Our DFT code, PBEsol+U DFPT permittivity and Born charges with their ground state (38 atoms, 60 k-points, 96-point k-mesh for the field's response in a reduced basis, spin-polarised): 14 min on 32 vCPUs (AMD EPYC).", "phonopy, phonon spectrum and thermal properties from given force constants (19 atoms): 27 s on 4 vCPUs (Intel Xeon).", "phonopy, phonon density of states from given force constants (19 atoms): 10 s on 4 vCPUs (Intel Xeon).", "phonopy, phonon dispersion from given force constants (19 atoms): 1 s on 4 vCPUs (Intel Xeon).", "Together these used 215 vCPU-hours."]}}